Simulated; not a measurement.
{"series": "The ions of TiCpFₙ, in the gas", "what_changes": "the number of F ligands, n", "about": "These values are gathered from the members' own records, and the series may have further members that aren't given here. A pair of members is compared in the methods that have both. The methods disagree on it if two put it in opposite orders, each by more than any stated margin, and it's otherwise too close to tell if one is within that margin. Signs are counted likewise. A percentage is null where the mean size is within the margin. Agreement between methods doesn't show that they're right.", "quantities": [{"quantity": "the vertical ionisation energy, in eV", "methods_and_checks": ["Single points in PySCF, in a triple-zeta basis with diffuse functions (quadruple zeta for CCSD(T)), on ωB97X-D3(BJ) structures, with a shared spin–orbit shift and, unless the value is vertical, zero-point energy. A member may never have been made. The check that follows covers only the members that are marked as within it. On 24 measured vertical ionisation energies of transition metals' compounds (d⁰ and d¹⁰ halides and oxides, metallocenes and two carbonyls), ωB97M-V is off by a mean of 0.22 eV (2.3%), which passes the limit of 5% that was set beforehand, as do its trends."], "members": [{"member": "TiCp", "note": "The doublet of TiCp lies too close to its quartet to be sure of its spin.", "ωB97M-V": 5.48, "PBE0-D3(BJ)": 5.58, "r²SCAN-D4": 5.6, "B2GP-PLYP-D3(BJ)": 5.58, "CCSD(T)": 5.68}, {"member": "TiCpF", "ωB97M-V": 6.55, "PBE0-D3(BJ)": 6.56, "r²SCAN-D4": 6.55, "B2GP-PLYP-D3(BJ)": 6.54, "CCSD(T)": 6.61}, {"member": "TiCpF2", "ωB97M-V": 7.98, "PBE0-D3(BJ)": 7.87, "r²SCAN-D4": 7.62, "B2GP-PLYP-D3(BJ)": 7.71, "CCSD(T)": 7.81}, {"member": "TiCpF3", "ωB97M-V": 9.95, "PBE0-D3(BJ)": 9.9, "r²SCAN-D4": 9.74, "B2GP-PLYP-D3(BJ)": 9.99}], "agreement": {"margin": 0.05, "all methods": {"on_each_member's_sign": {"agree": 4, "disagree": 0}, "on_each_pair's_order": {"agree": 6, "disagree": 0}}, "PBE0-D3(BJ) against ωB97M-V": {"on_each_member's_sign": {"agree": 4, "disagree": 0}, "on_each_pair's_order": {"agree": 6, "disagree": 0}, "mean_difference": -0.0125, "mean_absolute_difference_as_percent_of_the_mean_size": 0.9, "mean_absolute_difference_in_changes_between_members_as_percent_of_their_mean_size": 4.6}, "r²SCAN-D4 against ωB97M-V": {"on_each_member's_sign": {"agree": 4, "disagree": 0}, "on_each_pair's_order": {"agree": 6, "disagree": 0}, "mean_difference": -0.113, "mean_absolute_difference_as_percent_of_the_mean_size": 2.3, "mean_absolute_difference_in_changes_between_members_as_percent_of_their_mean_size": 11.1}, "B2GP-PLYP-D3(BJ) against ωB97M-V": {"on_each_member's_sign": {"agree": 4, "disagree": 0}, "on_each_pair's_order": {"agree": 6, "disagree": 0}, "mean_difference": -0.035, "mean_absolute_difference_as_percent_of_the_mean_size": 1.4, "mean_absolute_difference_in_changes_between_members_as_percent_of_their_mean_size": 7.8}, "CCSD(T) against ωB97M-V": {"on_each_member's_sign": {"agree": 3, "disagree": 0}, "on_each_pair's_order": {"agree": 3, "disagree": 0}, "mean_difference": 0.03, "mean_absolute_difference_as_percent_of_the_mean_size": 2.1, "mean_absolute_difference_in_changes_between_members_as_percent_of_their_mean_size": 14.8}}}, {"quantity": "the adiabatic ionisation energy, in eV", "methods_and_checks": ["Single points in PySCF, in a triple-zeta basis with diffuse functions (quadruple zeta for CCSD(T)), on ωB97X-D3(BJ) structures, with a shared spin–orbit shift and, unless the value is vertical, zero-point energy. A member may never have been made. Each ion has the lowest form that any start reached. Other isomers weren't searched for, and may lie lower. The check that follows covers only the members that are marked as within it. On 23 measured adiabatic ionisation energies of transition metals' compounds (small oxides, carbonyls, Cp compounds and three monofluorides), ωB97M-V is off by a mean of 0.22 eV (2.9%), which passes the limit of 5% that was set beforehand, as do its trends."], "members": [{"member": "TiCp", "note": "The doublet of TiCp lies too close to its quartet to be sure of its spin.", "ωB97M-V": 5.41, "PBE0-D3(BJ)": 5.5, "r²SCAN-D4": 5.53, "B2GP-PLYP-D3(BJ)": 5.52, "CCSD(T)": 5.58}, {"member": "TiCpF", "ωB97M-V": 6.42, "PBE0-D3(BJ)": 6.41, "r²SCAN-D4": 6.42, "B2GP-PLYP-D3(BJ)": 6.42, "CCSD(T)": 6.46}, {"member": "TiCpF2", "ωB97M-V": 7.84, "PBE0-D3(BJ)": 7.72, "r²SCAN-D4": 7.52, "B2GP-PLYP-D3(BJ)": 7.62, "CCSD(T)": 7.7}, {"member": "TiCpF3", "ωB97M-V": 9.38, "PBE0-D3(BJ)": 9.34, "r²SCAN-D4": 9.21, "B2GP-PLYP-D3(BJ)": 9.45}], "agreement": {"margin": 0.05, "all methods": {"on_each_member's_sign": {"agree": 4, "disagree": 0}, "on_each_pair's_order": {"agree": 6, "disagree": 0}}, "PBE0-D3(BJ) against ωB97M-V": {"on_each_member's_sign": {"agree": 4, "disagree": 0}, "on_each_pair's_order": {"agree": 6, "disagree": 0}, "mean_difference": -0.02, "mean_absolute_difference_as_percent_of_the_mean_size": 0.9, "mean_absolute_difference_in_changes_between_members_as_percent_of_their_mean_size": 5.0}, "r²SCAN-D4 against ωB97M-V": {"on_each_member's_sign": {"agree": 4, "disagree": 0}, "on_each_pair's_order": {"agree": 6, "disagree": 0}, "mean_difference": -0.0925, "mean_absolute_difference_as_percent_of_the_mean_size": 2.1, "mean_absolute_difference_in_changes_between_members_as_percent_of_their_mean_size": 11.2}, "B2GP-PLYP-D3(BJ) against ωB97M-V": {"on_each_member's_sign": {"agree": 4, "disagree": 0}, "on_each_pair's_order": {"agree": 6, "disagree": 0}, "mean_difference": -0.01, "mean_absolute_difference_as_percent_of_the_mean_size": 1.4, "mean_absolute_difference_in_changes_between_members_as_percent_of_their_mean_size": 8.0}, "CCSD(T) against ωB97M-V": {"on_each_member's_sign": {"agree": 3, "disagree": 0}, "on_each_pair's_order": {"agree": 3, "disagree": 0}, "mean_difference": 0.0233, "mean_absolute_difference_as_percent_of_the_mean_size": 1.8, "mean_absolute_difference_in_changes_between_members_as_percent_of_their_mean_size": 12.8}}}, {"quantity": "the adiabatic electron affinity, in eV", "methods_and_checks": ["Single points in PySCF, in a triple-zeta basis with diffuse functions (quadruple zeta for CCSD(T)), on ωB97X-D3(BJ) structures, with a shared spin–orbit shift and, unless the value is vertical, zero-point energy. A member may never have been made. Each ion has the lowest form that any start reached. Other isomers weren't searched for, and may lie lower. The check that follows covers only the members that are marked as within it. On 36 measured adiabatic electron affinities of transition metals' compounds (mostly oxides and carbonyls, with only two halides), ωB97M-V is off by a mean of 0.20 eV (9.8%), which passes the limit of 12% that was set beforehand, as do its trends."], "members": [{"member": "TiCp", "note": "The methods disagree on the spin of TiCp⁻: the quintet is lower in PBE0-D3(BJ) and r²SCAN-D4, by up to 0.15 eV. The relaxed TiCp⁻ is taken as the triplet in every method. The doublet of TiCp lies too close to its quartet to be sure of its spin. Its own record has more doubts.", "ωB97M-V": 0.54, "PBE0-D3(BJ)": 0.33, "r²SCAN-D4": 0.38, "B2GP-PLYP-D3(BJ)": 0.44, "CCSD(T)": 0.59}, {"member": "TiCpF", "note": "The doublet of TiCpF⁻ lies too close to its quartet to be sure of its spin.", "ωB97M-V": 0.28, "PBE0-D3(BJ)": 0.49, "r²SCAN-D4": 0.56, "B2GP-PLYP-D3(BJ)": 0.3, "CCSD(T)": 0.39}, {"member": "TiCpF2", "note": "The singlet of TiCpF2⁻ lies too close to its triplet to be sure of its spin.", "ωB97M-V": 0.6, "PBE0-D3(BJ)": 0.57, "r²SCAN-D4": 0.53, "B2GP-PLYP-D3(BJ)": 0.49, "CCSD(T)": 0.48}, {"member": "TiCpF3", "ωB97M-V": 1.37, "PBE0-D3(BJ)": 1.17, "r²SCAN-D4": 0.86, "B2GP-PLYP-D3(BJ)": 1.13}], "agreement": {"margin": 0.05, "all methods": {"on_each_member's_sign": {"agree": 4, "disagree": 0}, "on_each_pair's_order": {"agree": 3, "disagree": 2, "too_close_to_tell": 1}}, "PBE0-D3(BJ) against ωB97M-V": {"on_each_member's_sign": {"agree": 4, "disagree": 0}, "on_each_pair's_order": {"agree": 5, "disagree": 1}, "mean_difference": -0.0575, "mean_absolute_difference_as_percent_of_the_mean_size": 23.3, "mean_absolute_difference_in_changes_between_members_as_percent_of_their_mean_size": 42.9}, "r²SCAN-D4 against ωB97M-V": {"on_each_member's_sign": {"agree": 4, "disagree": 0}, "on_each_pair's_order": {"agree": 4, "disagree": 1, "too_close_to_tell": 1}, "mean_difference": -0.115, "mean_absolute_difference_as_percent_of_the_mean_size": 36.6, "mean_absolute_difference_in_changes_between_members_as_percent_of_their_mean_size": 73.9}, "B2GP-PLYP-D3(BJ) against ωB97M-V": {"on_each_member's_sign": {"agree": 4, "disagree": 0}, "on_each_pair's_order": {"agree": 5, "disagree": 0, "too_close_to_tell": 1}, "mean_difference": -0.108, "mean_absolute_difference_as_percent_of_the_mean_size": 16.8, "mean_absolute_difference_in_changes_between_members_as_percent_of_their_mean_size": 23.7}, "CCSD(T) against ωB97M-V": {"on_each_member's_sign": {"agree": 3, "disagree": 0}, "on_each_pair's_order": {"agree": 2, "disagree": 1}, "mean_difference": 0.0133, "mean_absolute_difference_as_percent_of_the_mean_size": 19.7, "mean_absolute_difference_in_changes_between_members_as_percent_of_their_mean_size": 71.9}}}, {"quantity": "the peak of the total cross section for ionisation by electrons, in Å²", "methods_and_checks": ["The binary-encounter-Bethe (BEB) model, on PySCF's Hartree–Fock orbitals with its threshold moved to DFT's ionisation energy, or on G₀W₀'s levels from ωB97X-D3(BJ). Both have core potentials beyond Ne. On 1 measured peak cross section of a transition metal's compound, BEB on Hartree–Fock's levels is off by 0.30 Å² (2.0%), but that is too few to judge."], "members": [{"member": "TiCp", "note": "The doublet of TiCp lies too close to its quartet to be sure of its spin.", "BEB on Hartree–Fock's levels": 15.2, "BEB on G₀W₀'s levels": 16.9}, {"member": "TiCpF", "BEB on Hartree–Fock's levels": 14.7, "BEB on G₀W₀'s levels": 16.8}, {"member": "TiCpF2", "BEB on Hartree–Fock's levels": 14.8, "BEB on G₀W₀'s levels": 16.9}, {"member": "TiCpF3", "BEB on Hartree–Fock's levels": 14.9, "BEB on G₀W₀'s levels": 17.5}], "agreement": {"BEB on G₀W₀'s levels against BEB on Hartree–Fock's levels": {"on_each_member's_sign": {"agree": 4, "disagree": 0}, "on_each_pair's_order": {"agree": 4, "disagree": 1, "too_close_to_tell": 1}, "mean_difference": 2.12, "mean_absolute_difference_as_percent_of_the_mean_size": 14.3, "mean_absolute_difference_in_changes_between_members_as_percent_of_their_mean_size": 168.8}}}, {"quantity": "the mean static electronic polarisability, in Å³", "methods_and_checks": ["ωB97M-V without its VV10 term, in PySCF, with all electrons in x2c-TZVPPall and diffuse functions. The polarisability is the electronic part alone, from the dipole in small static fields. The check that follows covers only the members that are marked as within it. On 16 measured polarisabilities (of hydrides, halides, three metallocenes and OsO4), ωB97M-V is off by a mean of 0.31 Å³ (3.6%), which passes the limit of 6% that was set beforehand, as do its trends."], "members": [{"member": "TiCp", "note": "It has no value, since the dipole didn't change linearly with the field. The doublet of TiCp lies too close to its quartet to be sure of its spin."}, {"member": "TiCpF", "ωB97M-V": 12.9}, {"member": "TiCpF2", "ωB97M-V": 11.9}, {"member": "TiCpF3", "ωB97M-V": 12.4}]}]}